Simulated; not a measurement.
{"formula": "NiTa2O6", "space_group": "P4_2/mnm", "property": "sound speeds, the Debye temperature, and rough estimates of the thermal conductivity", "method": {"name": "Christoffel's equation for sound, starting from the crystal as relaxed in PBE+U (U = 6.2 eV on Ni)", "program": "dft", "run_in": "PBE+U", "by_quantity": ["Debye temperature, longitudinal speed of sound, transverse speed of sound: PBE+U, from the elastic constants"], "in_general": "The elastic constants, from strained cells in the ground state's own method, give the speeds and the Debye temperature. Cahill's model gives the conductivity of a glass, and Slack's formula a rough one for the crystal, with no scattering calculated and the anharmonicity guessed from Poisson's ratio. In our test on 51 measured crystals, with r²SCAN's elastic constants, Slack's was typically off by a factor of 2.6, either way. The ground state's own program gives the stresses. Our own scripts fit the elastic constants to them, and apply the published formulas."}, "values": {"longitudinal_sound_speed_of_a_polycrystal_in_km/s": 6.06, "shear_sound_speed_of_a_polycrystal_in_km/s": 3.25, "Debye_mean_of_the_sound_speeds_in_km/s": 3.55, "highest_sound_speed_in_any_direction_in_km/s": 6.75, "lowest_sound_speed_in_any_direction_in_km/s": 2.32, "acoustic_impedance_of_a_polycrystal_in_MRayl": 49.3, "Debye_temperature_from_the_elastic_constants_in_K": 465, "least_lattice_thermal_conductivity_at_300_K_by_Cahill's_model_in_W/(m_K)": 1.15, "lattice_thermal_conductivity_at_300_K_by_Slack's_formula_in_W/(m_K)": 6.4}, "structure": {"cell": {"a": 4.787, "c": 9.189}, "sites": [["Ni", "2a", 0, 0, 0], ["Ta", "4e", 0, 0, 0.3312], ["O", "4f", 0.3117, 0.3117, 0], ["O", "8j", 0.2963, 0.2963, 0.3239]], "relaxed_in": "PBE+U (U = 6.2 eV on Ni)", "starting_structure": "a measured one from the Crystallography Open Database"}, "notes_on_the_results": {"notes": ["Sound, from the elastic constants by the DFT code's PBE+U: in a polycrystal 6.06 km/s lengthwise and 3.25 in shear, from a bulk modulus of 184 GPa, a shear modulus of 85.9 GPa and a density of 8.15 g/cm³. Its acoustic impedance is 49.3 MRayl.", "The three waves' speeds in km/s are 5.42, 4.63 and 3.07 along a; 6.75, 3.07 and 3.07 along c. Over all directions they range from 2.32 to 6.75.", "Debye temperature: 465 K, from a mean speed of 3.55 km/s, which is over the single crystal's directions and weights the slowest waves most.", "Cahill's model gives 1.15 W/(m K) at 300 K for the conductivity that its lattice would have as a glass, which is roughly the least that it could have.", "Slack's formula gives 6.4 W/(m K) at 300 K, for 18 atoms in the primitive cell and a Grüneisen parameter of 1.76, which is only guessed from Poisson's ratio, 0.30. No scattering of phonons was calculated."]}, "run_times": {"this_calculation": ["PBE+U relaxation in a fixed cell for the elastic constants, 7 runs (36 atoms, 54 k-points, spin-polarised): from 42 s (3 steps) to 5.9 min (13 steps) on 16 vCPUs, summing to 20 min."]}}